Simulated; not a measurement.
{"formula": "YFeGe2O7", "space_group": "C2/m", "property": "altermagnetism and spin splitting", "method": {"name": "r²SCAN+U (U = 2.5 eV on Fe)", "program": "dft", "known_error": "Its classing of a given order agreed with a second analysis for all 137 antiferromagnets in our tests, so it is as sure as the calculated order and structure."}, "notes": ["The remaining notes are on the crystal's structure and ground state.", "In our tests on oxides, the gap in r²SCAN with a U missed measured ones by 0.5 eV on average, and was about as often too wide as too narrow.", "r²SCAN+U can choose the wrong magnetic order, or give one to a crystal that really has none."], "values": {"is_altermagnet": false, "largest_spin_moment_within_a_sphere_μB": 4.01}, "structure": {"cell": {"a": 10.761, "b": 8.515, "c": 6.712, "beta": 117.64}, "sites": [["Y", "4g", 0, 0.2112, 0], ["Fe", "4h", 0, 0.3029, 0.5], ["Ge", "4i", 0.2211, 0, 0.516], ["Ge", "4i", 0.3006, 0, 0.0707], ["O", "4i", 0.1303, 0, 0.0297], ["O", "4i", 0.3167, 0, 0.8142], ["O", "4i", 0.3682, 0, 0.4648], ["O", "8j", 0.1122, 0.3217, 0.8297], ["O", "8j", 0.1125, 0.1649, 0.4036]], "relaxed_in": "r²SCAN+U (U = 2.5 eV on Fe)", "starting_structure": "a measured one from the Crystallography Open Database"}, "ground_state": {"method": "r²SCAN+U", "program": "dft", "energy_above_hull_meV_per_atom": 24, "magnetic_order": "antiferromagnetic"}, "notes_on_the_results": {"notes": ["In the calculated order, spins are opposed in all of the Fe–Fe pairs at 3.36 Å. The real crystal's pattern can be another.", "It isn't an altermagnet, since a translation takes one spin's atoms to the other's, which makes the two spins' bands the same at every k-point. None of the orders that were searched is one.", "The remaining notes are on the crystal's structure and ground state.", "The crystal's relaxation began in space group P2_1/m with 44 atoms in the primitive cell, and ended within 0.03 Å of the higher symmetry of space group C2/m."]}}